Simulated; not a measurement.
{"formula": "SrGa2B2O7", "space_group": "Cmcm", "property": "Bader charges", "method": {"name": "r²SCAN, with Bader's analysis of the density", "program": "our DFT code", "known_error": "In our tests on over 100 crystals, our DFT code's and VASP's mean charges of an element differed by 0.01 e in the median, and by about 0.3 e at most, in perchlorates, where our DFT code's match a calculation with all the electrons."}, "notes": ["Sites are numbered by element in the order of the structure's list, and are given only where an element's atoms differ by 0.05 e or more.", "A Bader charge is not an oxidation state: in a salt it's usually smaller, and in an alloy it also counts how the atoms share the space.", "Our own script averages the atoms' charges, and gives any maximum of the density on a bond between two like atoms of a non-metal or metalloid to those atoms.", "The remaining notes are on the crystal's structure and ground state.", "The gap in r²SCAN is typically 20 to 30% too narrow, by our tests."], "values": {"mean_charges_e": {"Sr": 1.69, "Ga": 1.97, "B": 2.42, "O": -1.5}, "charges_of_unlike_sites_e": {"O1": -1.67, "O2": -1.36, "O3": -1.52, "O4": -1.53}, "mean_basin_volumes_Å3": {"Sr": 17.5, "Ga": 8.2, "B": 1.4, "O": 14.7}}, "structure": {"cell": {"a": 11.714, "b": 8.369, "c": 5.702}, "sites": [["Sr", "4c", 0, 0.1835, 0.25], ["Ga", "8g", 0.2092, 0.9158, 0.25], ["B", "8g", 0.1093, 0.5962, 0.25], ["O", "4c", 0, 0.6624, 0.25], ["O", "8e", 0.1298, 0, 0], ["O", "8g", 0.1303, 0.4352, 0.25], ["O", "8g", 0.1995, 0.6965, 0.25]], "relaxed_in": "r²SCAN", "starting_structure": "a measured one from the Crystallography Open Database"}, "ground_state": {"method": "r²SCAN", "program": "our DFT code", "energy_above_hull_meV_per_atom": 5, "magnetic_order": "none"}, "run_times": {"this_property": ["Our DFT code, r²SCAN single point with Bader charges (24 atoms, 160 k-points): 11 s on 16 vCPUs (AMD EPYC)."]}}